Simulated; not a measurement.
{"formula": "Ag2HBr4", "space_group": "P-1", "property": "relaxed structure and formation energy", "method": {"name": "r²SCAN+rVV10", "program": "dft"}, "notes": ["The hull is built from a list of measured and predicted phases of these elements, in the same method. Most of those were relaxed by a learned potential and then loosely by DFT, which in a few left the potential's cell as it was.", "In our tests the cohesive energies of 22 transition metals missed by 0.4 eV per atom on average, and a compound carries its elements' errors in proportion.", "The states at the Fermi level are averaged over about 0.1 eV.", "A label such as Ag1 counts that element's sites, in the structure's order.", "The formation energy is relative to fcc Ag, H₂ molecules and solid Br₂.", "Our list of phases has no other structure of this formula, so none was compared."], "caution": "Some of these results are doubtful; see the notes after them.", "structure": {"cell": {"a": 6.523, "b": 7.644, "c": 7.926, "alpha": 62.74, "beta": 85.89, "gamma": 86.08}, "sites": [["Ag", "1a", 0, 0, 0], ["Ag", "1b", 0, 0, 0.5], ["Ag", "1c", 0, 0.5, 0], ["Ag", "1d", 0.5, 0, 0], ["H", "2i", 0.2442, 0.5403, 0.3607], ["Br", "2i", 0.2208, 0.8213, 0.8057], ["Br", "2i", 0.2568, 0.3162, 0.848], ["Br", "2i", 0.2732, 0.3634, 0.3339], ["Br", "2i", 0.2777, 0.8538, 0.3242]], "relaxed_in": "r²SCAN+rVV10", "before_relaxation": {"source": "a calculated one from the Alexandria database", "space_group": "P-1", "cell": {"a": 7.285, "b": 7.797, "c": 8.165, "alpha": 66.46, "beta": 80.79, "gamma": 80.95}, "sites": [["Ag", "1a", 0, 0, 0], ["Ag", "1b", 0, 0, 0.5], ["Ag", "1c", 0, 0.5, 0], ["Ag", "1d", 0.5, 0, 0], ["H", "2i", 0.2599, 0.5688, 0.3239], ["Br", "2i", 0.1769, 0.8094, 0.7885], ["Br", "2i", 0.2405, 0.2732, 0.8552], ["Br", "2i", 0.2658, 0.3879, 0.3046], ["Br", "2i", 0.2835, 0.8626, 0.3086]]}}, "values": {"formation_energy_eV_per_atom": -0.307, "energy_above_hull_meV_per_atom": 33, "cohesive_energy_eV_per_atom": 2.39, "band_gap_eV": 0.0, "states_at_fermi_level_per_eV_per_atom": 0.51, "unenhanced_sommerfeld_coefficient_mJ_per_K2_per_mol_of_atoms": 1.21, "density_g_per_cm3": 5.09, "volume_Å3_per_atom": 25.01, "magnetic_order": "none", "dimensions_of_bonding": 3, "is_polar": false, "nearest_neighbours_Å": {"H–Br": 1.46, "Ag–Br": 2.63}, "neighbours": {"Ag1": "6 Br (4 at 2.77 and 2 at 2.98 Å) [AgBr₆ octahedron, angles 83 to 97°]", "Ag2 and Ag3": "6 Br (4 at 2.65 to 2.69 and 2 at 3.03 to 3.10 Å) [AgBr₆ octahedron, uneven bonds, angles 85 to 95°]", "Ag4": "6 Br (2 at 2.63, 2 at 2.65 and 2 at 3.20 Å) [AgBr₆ octahedron, uneven bonds, angles 85 to 95°]", "H": "1 Br at 1.46 Å, facing 1 Br at 2.30 Å (Br–H···Br 161°)", "Br1": "4 Ag (3 at 2.65 to 2.77 and 1 at 3.20 Å)", "Br2": "3 Ag (1 at 2.63, 1 at 2.68 and 1 at 2.77 Å)", "Br3": "1 H at 1.46 Å and 2 Ag at 3.03 and 3.10 Å (Ag–Br–Ag 83°)", "Br4": "1 H at 2.30 Å (bonded to another atom) and 3 Ag (1 at 2.65, 1 at 2.69 and 1 at 2.98 Å)"}, "shortest_distances_of_other_pairs_Å": {"Ag–Ag": 3.26}, "lowest_mixture_of_other_formulas": [{"formula": "Ag3Br4", "space_group": "C2/m", "share_of_atoms": 0.667, "formation_energy_eV_per_atom": -0.397, "structure_is_by_analogy": true}, {"formula": "HBr", "space_group": "Cmc2_1", "share_of_atoms": 0.286, "formation_energy_eV_per_atom": -0.264, "structure_is_from": "the Materials Project"}, {"formula": "Br2", "share_of_atoms": 0.048}], "energy_above_that_mixture_meV_per_atom": 33}, "notes_on_the_results": {"notes": ["DFT reaches this structure both by itself and after a learned potential has taken the relaxation's first steps. No distortion of lower symmetry was looked for, except any that an order of spins or orbitals brings, so the crystal may be unstable against one.", "Through its 6 Br, Ag1 shares faces with 2 Ag, and edges with 4 Ag. Through their 6 Br, Ag2 and Ag3 each share edges with 4 Ag, and corners with 4 Ag (Ag–Br–Ag 124 to 136°). Through its 6 Br, Ag4 shares faces with 2 Ag, and corners with 8 Ag (Ag–Br–Ag 124 to 136°).", "No lower state came from starting with parallel or opposed spins. The relaxation ended with a net 0.14 μB in its cell of 14 atoms, which counts as only a trace, so the final run had no spin.", "By the formula's charges, there are holes on its Ag or its anions, which r²SCAN+rVV10 may spread too far. So the real crystal may have moments or a gap, as most other salts with such holes do in our calculations."], "on_the_method": {"known_error": "On compounds with a large volume per atom in our tests, it missed measured formation enthalpies by 0.06 eV per atom and volumes by 1.7% on average. Its competing phases and elements may have used any of our builds. Put on one zero, their energies agreed within 0.13 meV per atom in nine of ten, but about one magnetic run in fifty ended in another state."}}, "run_times": {"relaxation_and_ground_state": ["The learned potential PET-MAD, first guess at the structure, which DFT may not use (14 atoms): 17 s on 4 vCPUs (AMD EPYC).", "r²SCAN+rVV10 single point, 23 runs: from 8 s (14 atoms, 24 k-points, spin-polarised) to 35 s (14 atoms, 64 k-points, spin-polarised, light settings) on 16 vCPUs (Intel Xeon), summing to 7.3 min.", "r²SCAN+rVV10 relaxation, 5 runs (14 atoms): from 11 s (48 k-points, 2 steps) to 2.0 min (120 k-points, spin-polarised, 9 steps) on 16 vCPUs (Intel Xeon), summing to 4.0 min.", "r²SCAN+rVV10 single point with band energies (14 atoms, 140 k-points, bands at 364 k-points): 27 s on 16 vCPUs (Intel Xeon).", "Together these used 3.2 vCPU-hours."]}}